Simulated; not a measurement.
{"material": "amorphous Ta₂Ti₂O₉ on 4H-SiC", "family": "amorphous insulators on GaN and silicon carbide", "design": {"channel": "4H-SiC", "host": "Ti", "guest": "Ta", "share": 0.5, "nitrogen": 0}, "what": "one cell of amorphous Ta₂Ti₂O₉", "formula": "Ta16Ti16O72", "method": "Quenched from the melt with the learned potential PET-MAD, which also gave the vibrations, and relaxed with its cell in r²SCAN (our DFT code). The gap with vibrations is from one snapshot, so its difference from the gap at rest is noisy. A gap is at Γ. It passes over one filled level for every 20 anions, and up to as many empty ones that are spread over fewer than ten atoms. The optical permittivity is from r²SCAN in VASP.", "check_against_measurements": {"summary": "Barriers for holes were compared with 18 photoemission values from three groups, mostly of simple oxides on GaN. A change of insulator within one group's values was 0.63 eV off, against 1.03 eV for predicting no change, but among the metal oxides alone it was hardly better than predicting no change. Barriers for electrons failed the same check (1.6 eV off, no better than no change), and oxynitrides, the interface's own dipole and the other properties are unchecked.", "properties": {"barrier for holes": {"bar": "missed, with an error in a change of 0.63 eV, where 0.5 was allowed and predicting no change gives 1.03", "least_change_taken_as_resolved": "0.65 eV"}}, "failed": {"barrier for electrons": "an error in a change of 1.63 eV, against a bar of 0.50 and 1.60 for predicting no change"}}, "known_limit": "Against 12 measured cases on GaN and SiC, ten of this method's conduction edges were within about 0.8 eV, as often high as low. MgO's was about 3 eV too low, and that of an oxide of Al and Ti 1.5 eV too high. So a change in the barrier for electrons between insulators was no better than predicting none.", "caveats": ["By our own rule, a cell is partly crystallised if its cations' strongest Bragg peak is over half a perfect crystal's. Glassy ones have 0.15 to 0.4 of it, and some lie between.", "The hybrid's gaps of these glasses can miss those of real films by about 2 eV either way. Silica's is 9.9 eV against a measured 8.9 (Afanas'ev and Stesmans, 2000), and MgO's barriers on GaN are 2.3 eV for holes and 0.1 for electrons, against a measured 1.2 and 2.8 (Supardan and colleagues, 2019)."], "quench_ps": 14.7, "partly_crystallised": false, "density_g_cm3": 5.23, "optical_permittivity_zz": 4.356, "gap_ev": {"r2scan": 3.572, "hse06": 4.742, "dielectric_dependent_pbe0": 5.316, "dielectric_dependent_pbe0_with_vibrations": 4.947}, "cations": {"Ta": {"anions_around": 5.5, "median_bond_angstrom": 1.925}, "Ti": {"anions_around": 5.0, "median_bond_angstrom": 1.892}}, "largest_force_left_ev_angstrom": 0.069, "structure_from_learned_potential": {"lattice_angstrom": [[11.491, 0.0, 0.0], [0.0, 11.491, 0.0], [0.0, 0.0, 11.491]], "sites_fractional": [["Ta", 0.2954, 0.1704, 0.9338], ["Ta", 0.9646, 0.4914, 0.3772], ["O", 0.3982, 0.699, 0.2421], ["O", 0.9274, 0.5871, 0.5068], ["O", 0.2052, 0.8316, 0.1875], ["O", 0.7028, 0.3502, 0.0034], ["O", 0.6593, 0.261, 0.4919], ["Ti", 0.6573, 0.7474, 0.1451], ["O", 0.0952, 0.4173, 0.2675], ["O", 0.5886, 0.9865, 0.4727], ["Ta", 0.2461, 0.4354, 0.3625], ["O", 0.3445, 0.3407, 0.8849], ["O", 0.5852, 0.8897, 0.201], ["Ti", 0.3771, 0.3873, 0.7338], ["Ta", 0.2057, 0.0441, 0.6749], ["Ta", 0.1021, 0.3384, 0.6323], ["O", 0.8705, 0.3267, 0.8357], ["O", 0.5233, 0.7361, 0.0343], ["O", 0.0321, 0.006, 0.1714], ["O", 0.0418, 0.7774, 0.8443], ["O", 0.6409, 0.1413, 0.2878], ["Ta", 0.9988, 0.384, 0.914], ["Ti", 0.6607, 0.7077, 0.4466], ["O", 0.6384, 0.5493, 0.8892], ["Ti", 0.5956, 0.2216, 0.9802], ["O", 0.3941, 0.544, 0.9955], ["O", 0.0969, 0.3112, 0.7967], ["Ti", 0.9964, 0.3037, 0.2018], ["O", 0.2029, 0.0505, 0.9996], ["O", 0.4426, 0.8898, 0.6261], ["O", 0.8673, 0.2076, 0.2651], ["O", 0.3734, 0.9472, 0.1126], ["O", 0.2369, 0.6634, 0.79], ["O", 0.6863, 0.587, 0.1197], ["Ti", 0.1973, 0.1402, 0.3998], ["O", 0.2947, 0.845, 0.4114], ["Ti", 0.7635, 0.4504, 0.8619], ["Ti", 0.7235, 0.2701, 0.3446], ["O", 0.3162, 0.6977, 0.5733], ["O", 0.2627, 0.0742, 0.2745], ["O", 0.825, 0.9884, 0.2123], ["O", 0.2464, 0.4169, 0.6503], ["Ti", 0.1379, 0.8827, 0.4614], ["Ti", 0.9486, 0.0703, 0.3084], ["O", 0.7352, 0.8164, 0.5293], ["O", 0.7027, 0.7158, 0.2996], ["O", 0.4983, 0.3211, 0.0774], ["Ti", 0.7499, 0.449, 0.1244], ["O", 0.2507, 0.2716, 0.0605], ["O", 0.1482, 0.6164, 0.0901], ["O", 0.0687, 0.1965, 0.3087], ["O", 0.8304, 0.5596, 0.7476], ["O", 0.4759, 0.741, 0.7991], ["Ta", 0.354, 0.6813, 0.4039], ["O", 0.9617, 0.6196, 0.2743], ["Ta", 0.8182, 0.4978, 0.6007], ["Ti", 0.4996, 0.6096, 0.8908], ["O", 0.9477, 0.3843, 0.6277], ["O", 0.6651, 0.096, 0.0464], ["O", 0.8686, 0.4893, 0.9781], ["Ti", 0.6647, 0.0251, 0.1882], ["O", 0.2015, 0.6189, 0.3373], ["O", 0.2714, 0.917, 0.7581], ["Ta", 0.0969, 0.6975, 0.2172], ["O", 0.2773, 0.7601, 0.9799], ["O", 0.0834, 0.5258, 0.8952], ["O", 0.0729, 0.0204, 0.4123], ["O", 0.2822, 0.0344, 0.5202], ["O", 0.5031, 0.7592, 0.4429], ["Ta", 0.3394, 0.7685, 0.7185], ["Ti", 0.1431, 0.6717, 0.9182], ["Ti", 0.2178, 0.9886, 0.1485], ["O", 0.2749, 0.2818, 0.4055], ["O", 0.8423, 0.0441, 0.4413], ["O", 0.6105, 0.2351, 0.8268], ["O", 0.8913, 0.4234, 0.2115], ["O", 0.6709, 0.3774, 0.2482], ["O", 0.4674, 0.2865, 0.6451], ["O", 0.1039, 0.4358, 0.4744], ["O", 0.0671, 0.0576, 0.7693], ["O", 0.7693, 0.8257, 0.0671], ["O", 0.8409, 0.3952, 0.4266], ["Ta", 0.9855, 0.9153, 0.7711], ["Ta", 0.6251, 0.2489, 0.6546], ["Ta", 0.3788, 0.7873, 0.1006], ["O", 0.3201, 0.4374, 0.2155], ["O", 0.7099, 0.3868, 0.6849], ["O", 0.6869, 0.0933, 0.6569], ["O", 0.8553, 0.9309, 0.6789], ["O", 0.2862, 0.1538, 0.7638], ["O", 0.997, 0.7831, 0.1031], ["O", 0.4496, 0.5171, 0.763], ["Ta", 0.9106, 0.9133, 0.0798], ["Ta", 0.3626, 0.3976, 0.0618], ["O", 0.0953, 0.8975, 0.6209], ["O", 0.0159, 0.289, 0.0468], ["Ta", 0.7422, 0.9805, 0.5493], ["O", 0.0581, 0.796, 0.3724], ["Ti", 0.4429, 0.9237, 0.4846], ["O", 0.6884, 0.5715, 0.5219], ["O", 0.372, 0.5177, 0.4341], ["O", 0.4433, 0.133, 0.9642], ["O", 0.1293, 0.1868, 0.5752], ["O", 0.923, 0.9608, 0.9245]]}, "structure_after_r2scan": {"lattice_angstrom": [[11.544, 0.043, -0.057], [0.043, 11.708, 0.113], [-0.057, 0.113, 11.307]], "sites_fractional": [["Ta", 0.2927, 0.1818, 0.932], ["Ta", 0.9682, 0.4893, 0.3751], ["O", 0.3917, 0.699, 0.2432], ["O", 0.9327, 0.5824, 0.5074], ["O", 0.2039, 0.8303, 0.179], ["O", 0.6945, 0.3572, 0.0018], ["O", 0.6617, 0.2669, 0.4892], ["Ti", 0.6567, 0.7533, 0.1447], ["O", 0.0965, 0.4143, 0.2682], ["O", 0.5825, 0.9817, 0.4712], ["Ta", 0.2474, 0.4338, 0.3673], ["O", 0.3576, 0.3435, 0.879], ["O", 0.59, 0.8955, 0.2014], ["Ti", 0.3846, 0.3945, 0.728], ["Ta", 0.2054, 0.0427, 0.6766], ["Ta", 0.1056, 0.3334, 0.6372], ["O", 0.8721, 0.3245, 0.8377], ["O", 0.5218, 0.7364, 0.0391], ["O", 0.0321, 0.0031, 0.1736], ["O", 0.039, 0.7725, 0.8427], ["O", 0.6437, 0.1448, 0.2866], ["Ta", 0.9999, 0.3781, 0.916], ["Ti", 0.6573, 0.7107, 0.4507], ["O", 0.6458, 0.5549, 0.884], ["Ti", 0.5915, 0.2284, 0.9837], ["O", 0.399, 0.5448, 0.9936], ["O", 0.1052, 0.302, 0.8063], ["Ti", 0.9961, 0.3025, 0.2059], ["O", 0.2031, 0.065, 0.0047], ["O", 0.4365, 0.8859, 0.6285], ["O", 0.8696, 0.2088, 0.2703], ["O", 0.3714, 0.9412, 0.1072], ["O", 0.2317, 0.6545, 0.7845], ["O", 0.6951, 0.5938, 0.1193], ["Ti", 0.2004, 0.1392, 0.3996], ["O", 0.2924, 0.8428, 0.409], ["Ti", 0.7648, 0.4493, 0.8579], ["Ti", 0.7245, 0.2711, 0.3409], ["O", 0.3131, 0.7005, 0.5768], ["O", 0.2659, 0.0698, 0.2757], ["O", 0.8261, 0.9945, 0.2114], ["O", 0.2469, 0.4146, 0.6524], ["Ti", 0.138, 0.8809, 0.4602], ["Ti", 0.95, 0.0686, 0.309], ["O", 0.7317, 0.8178, 0.5317], ["O", 0.6995, 0.7183, 0.3021], ["O", 0.4939, 0.3217, 0.0872], ["Ti", 0.7522, 0.4552, 0.121], ["O", 0.2432, 0.2896, 0.0507], ["O", 0.1496, 0.6215, 0.088], ["O", 0.0718, 0.1927, 0.3069], ["O", 0.837, 0.5504, 0.7463], ["O", 0.473, 0.7424, 0.803], ["Ta", 0.3499, 0.6783, 0.4079], ["O", 0.9647, 0.6176, 0.2722], ["Ta", 0.8212, 0.4941, 0.5947], ["Ti", 0.5043, 0.6085, 0.8874], ["O", 0.9543, 0.3814, 0.6337], ["O", 0.6646, 0.1032, 0.0446], ["O", 0.8689, 0.4819, 0.9811], ["Ti", 0.666, 0.0292, 0.1882], ["O", 0.1989, 0.6174, 0.3412], ["O", 0.2671, 0.9139, 0.7623], ["Ta", 0.0967, 0.6995, 0.217], ["O", 0.2775, 0.7582, 0.9671], ["O", 0.0795, 0.5197, 0.8953], ["O", 0.074, 0.0196, 0.4147], ["O", 0.2797, 0.0298, 0.5194], ["O", 0.4989, 0.755, 0.4461], ["Ta", 0.3333, 0.7679, 0.726], ["Ti", 0.1399, 0.6642, 0.9134], ["Ti", 0.2204, 0.9879, 0.1479], ["O", 0.2758, 0.2797, 0.4033], ["O", 0.8396, 0.0395, 0.4405], ["O", 0.6077, 0.2362, 0.8273], ["O", 0.8925, 0.4229, 0.2148], ["O", 0.673, 0.381, 0.2457], ["O", 0.4701, 0.2922, 0.6393], ["O", 0.1059, 0.4313, 0.4764], ["O", 0.0657, 0.0522, 0.765], ["O", 0.7673, 0.833, 0.0668], ["O", 0.8432, 0.3983, 0.4317], ["Ta", 0.9858, 0.911, 0.7671], ["Ta", 0.626, 0.2504, 0.6534], ["Ta", 0.3725, 0.7839, 0.0959], ["O", 0.3194, 0.4417, 0.2178], ["O", 0.7133, 0.384, 0.6842], ["O", 0.6833, 0.0951, 0.652], ["O", 0.8518, 0.9301, 0.6798], ["O", 0.2898, 0.1473, 0.763], ["O", 0.9916, 0.7844, 0.1072], ["O", 0.4541, 0.5243, 0.7567], ["Ta", 0.9099, 0.9153, 0.0807], ["Ta", 0.3627, 0.4023, 0.0635], ["O", 0.094, 0.8927, 0.6205], ["O", 0.01, 0.2808, 0.0503], ["Ta", 0.7376, 0.9796, 0.549], ["O", 0.0576, 0.7991, 0.3669], ["Ti", 0.4382, 0.9184, 0.4839], ["O", 0.6912, 0.5748, 0.5245], ["O", 0.3702, 0.5167, 0.4408], ["O", 0.4373, 0.1418, 0.9725], ["O", 0.1324, 0.1859, 0.5755], ["O", 0.9283, 0.9588, 0.923]]}, "run_times": ["r²SCAN and HSE06 on the channel's crystal in our DFT code (8 atoms): 8 s on 16 vCPUs (Intel Xeon).", "melt, quench and vibrations of the glass with PET-MAD, 6 runs (104 atoms): 1,567 to 2,513 s each on 4 vCPUs (AMD EPYC).", "r²SCAN relaxation of the glass in our DFT code, 6 runs (104 atoms): 155 to 322 s each on 16 vCPUs (AMD EPYC, Intel Xeon).", "levels of the glass in our DFT code, once with HSE06 and twice with dielectric-dependent PBE0, 6 runs (104 atoms): 269 to 443 s each on 16 vCPUs (AMD EPYC, Intel Xeon).", "melt and quench of the insulator on the channel with PET-MAD, 10 runs (271 atoms): 1,381 to 6,287 s each on 16 vCPUs (AMD EPYC).", "r²SCAN relaxation of the stack in our DFT code, 10 runs (367 atoms): 197 to 466 s each on 16 vCPUs (AMD EPYC, Intel Xeon)."]}